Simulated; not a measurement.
{"film": "amorphous Ga–Zn oxide (Ga:Zn = 1:2)", "defect": "one added H", "method": "Plane-wave PAW DFT in VASP 6.6.1, with the potentials In_d, Ga_d_GW, Zn, O and H, at 450 eV, in a periodic amorphous cell of about 72 metal atoms, made self-consistent at the one k-point (¼, ¼, ¼). Each run begins with a rough one in PBEsol, which in a charged cell gives a BRMIX warning, as it starts from neutral atoms. Every run is a single point at a structure that r²SCAN relaxed in our DFT code, in a cell that a learned potential had quenched. A defect's structure is a minimum from a search about one site. It needn't be the lowest there, nor its charge the stable one. The cell has one defect for about 100 O, and a uniform background cancels any charge. Its O are matched to the perfect film's by the least movement, which also names any vacant site, and a distance from the defect is from the nearest of that site and its H. r²SCAN and LAK are meta-GGAs, and HSE06 is a screened hybrid. A shift is a core electron's binding energy, as XPS sees it, less its element's mean in the perfect cell. An initial-state shift has no hole, and is that of the depth of r²SCAN's 1s level, for the metals too. A shift with the hole comes from the cost in total energy of taking an electron from one atom's O 1s, In 3d, Ga 2p or Zn 2p shell and out of the cell, while the valence electrons relax, without spin, and the atoms and the other core electrons are held. That cost less the 1s level's depth is set against its mean over eight O, or two atoms of that metal, drawn at random from the perfect cell, and the difference is added to the initial-state shift. A defect's cell is aligned with the perfect one on the levels of the half of the atoms that lie furthest from the defect. The atoms described are any hydroxyl's O, the nearest metal to any H on metal and, where electrons are trapped, the nearby metal or pair of metals whose spheres gain most s electrons in r²SCAN. Beside an H, those must also match the metals that hold the electrons in our DFT code. If that leaves no O or no metal, the most changed one is added, which is that within 4 Å whose 1s level the defect moves most, up or down. In, Ga and Zn count as bonded to O within 2.65, 2.35 and 2.5 Å, and to H within 2.45, 2.2 and 2.25, and H to O within 1.3.", "film's_making": "The film is modelled by 7 cubic, periodic and stoichiometric cells of 156 atoms, with no surface and no hydrogen of their own. A learned potential cooled each from a melt, at 30 K/ps from 1,900 to 700 K, at no pressure. Most compositions were cooled more slowly, but those like this one then tend to crystallise. 1 more of this film's cells was dropped for beginning to crystallise. r²SCAN relaxed the cells to zero pressure, though a cube keeps a shear stress of about 1 GPa, and aged them: it put a vacancy (neutral, and +2) or a proton at each O, or a hydride beside each metal atom, relaxed, undid that and relaxed again, and kept any form that was over 0.04 eV lower with no O–O or metal–metal bond. A wider search can still find lower ones. A sputtered or ALD film isn't made so, and its structure may differ.", "known_errors": "An initial-state shift can have the wrong sign beside a defect: in our first 450 or so defects, r²SCAN's hole added 0.4 to 1.0 eV at a hydroxyl, and took 0.3 to 1.0 eV from a metal with trapped electrons, 0.2 ± 0.1 from a hydride's metal and 0.1 ± 0.2 from an O beside a vacancy. Beside a charged defect that was alone, with no free carriers, the shifts would be roughly 0.2 eV higher for each positive charge and lower for each negative one, which can be 100% of them, and that isn't added. The few drawn atoms leave the zero of the shifts with a hole unsure by about 0.04 eV, or 8% of a shift of 0.5 eV. In five defects' cells, a cutoff of 600 eV or four k-points moved r²SCAN's shifts by at most 0.01 eV, or 2% of their mean size. Between gases, such shifts were within about 5% of those of PySCF with all electrons, though each metal had only two or three gases. No larger cell was tried, and no second code has repeated a film.", "lab_check": "Against hydroxyls' measured O 1s shifts in eight crystalline hydroxides and oxyhydroxides, r²SCAN's were 14% (0.16 eV) off on average, mostly too small, which passes our bar of 25%. LAK's and HSE06's were 12% off. In amorphous InGaZnO₄, ZnGa₂O₄ and ZnAl₂O₄, seven separations of O 1s from a metal's line, less the same in that metal's own oxide, were 92% (0.23 eV) off in r²SCAN, which misses that bar, though the sources themselves scatter by 0.1 to 0.3 eV. The shifts of metal–metal bonds in GaSe and InSe had the right sign and were 33% too small, but are too few for a test. No shift at a vacancy or a hydride was checked.", "series": "XPS shifts: added H atoms in amorphous Ga–Zn oxide (Ga:Zn = 1:2)", "cell": {"name": "cell 4, site 75", "atoms_with_no_defect": "Ga24 Zn48 O84", "side_Å": 12.56, "film's_density_g/cm³": 5.14}, "charge": "−1", "hydrogen_is": "H on metal", "atoms_within_4_Å_of_the_defect_or_described_below,_by_their_numbers_in_this_cell,_xyz_in_Å": "H 156: 0.00 0.00 0.00; Zn 51: 1.60 -0.53 0.12; Ga 10: -0.94 0.97 -1.17; O 131: -1.18 -0.70 -2.04; O 75: 0.49 2.32 -0.81; O 90: -0.38 1.82 1.83; Ga 6: 1.18 2.21 0.97; O 118: 1.32 -2.16 1.25; Zn 38: -0.77 -2.19 1.62; O 123: -2.54 1.27 -0.26; O 143: 2.56 0.98 0.85; O 88: 2.16 -1.08 -1.65; Zn 45: 0.56 -1.41 -2.57; O 114: -2.46 -1.81 0.74; Zn 44: -2.53 -1.83 -1.20; Zn 60: 0.09 0.51 3.34; Ga 18: -2.07 2.41 1.18; O 92: -0.42 -3.32 -0.74; O 129: -0.44 -1.40 3.34; O 72: -1.47 1.82 -2.85; Ga 2: 1.21 -3.53 0.01", "about_this_form": ["A wider search in r²SCAN has since found a lower form at this site and charge.", "The perfect film here is a lower form of the cell, to which the search for this defect led, though the drawn atoms are the first form's.", "This form came from a search for H on metal, which usually isn't the lowest at this charge: in r²SCAN a hydroxyl beside a metal–metal bond is often lower.", "The film doesn't go back once this defect is undone, so its changes include a lasting rearrangement."], "atoms": [{"line": "O 1s of atom 75", "is": "the most changed O within 4 Å", "neighbours_(and_how_many_O_each_metal_has)": "Ga at 1.85 Å (4 O), Ga at 1.92 Å (4 O), Ga at 2.00 Å (4 O)", "from_the_defect_Å": 2.51, "in_the_perfect_film": "Ga at 1.87 Å (4 O), Ga at 1.93 Å (4 O), Ga at 1.94 Å (4 O)", "moved_from_there_Å": 0.18, "initial-state_shift_in_r²SCAN_eV": 0.53, "of_which_the_change_from_the_perfect_film_eV": -0.27, "shift_with_the_hole_eV": {"r²SCAN": 0.56, "LAK": 0.6, "HSE06": 0.62}}, {"line": "Zn 2p of atom 51", "is": "the nearest metal to an H on metal", "neighbours": "O at 1.93, 1.94 and 2.00 Å; H at 1.69 Å; nearest metal Ga at 2.90 Å", "from_the_defect_Å": 1.69, "in_the_perfect_film": "O at 1.87, 1.89 and 1.93 Å; nearest metal Ga at 2.98 Å", "moved_from_there_Å": 0.42, "initial-state_shift_in_r²SCAN_eV": 0.27, "of_which_the_change_from_the_perfect_film_eV": -0.47, "shift_with_the_hole_eV": {"r²SCAN": 0.0, "LAK": -0.03, "HSE06": 0.0}}], "other_atoms_within_4_Å": {"columns": "the atom (and its neighbours), its distance from the defect in Å, its initial-state shift in r²SCAN, and the change in that from the perfect film, in eV", "rows": ["Ga 10 (4 O and 1 H, was 4 O) 1.79 0.25 0.16", "O 131 (GaZn3, was GaZn2) 2.46 -0.17 0.04", "O 90 (Ga2Zn) 2.61 -0.12 -0.22", "Ga 6 (4 O) 2.69 0.15 -0.13", "O 118 (GaZn3) 2.83 0.31 -0.27", "Zn 38 (4 O) 2.83 -0.21 0.07", "O 123 (Ga2Zn) 2.85 -0.09 -0.10", "O 143 (GaZn2) 2.87 0.06 -0.17", "O 88 (GaZn2) 2.92 -0.11 -0.04", "Zn 45 (4 O) 2.98 0.01 0.12", "O 114 (GaZn2) 3.15 -0.21 0.14", "Zn 44 (4 O) 3.35 -0.41 -0.05", "Zn 60 (4 O) 3.38 -0.45 -0.03", "Ga 18 (4 O) 3.39 -0.27 -0.08", "O 92 (GaZn2) 3.43 -0.26 -0.02", "O 129 (GaZn2) 3.65 -0.30 0.01", "O 72 (GaZn3) 3.68 -0.03 -0.17", "Ga 2 (4 O) 3.74 -0.09 -0.09"]}, "initial-state_shifts_in_r²SCAN_of_the_cell's_84_O": {"mean_change_from_the_perfect_film_of_the_11_within_4_Å_eV": -0.1, "greatest_eV": {"here": 0.69, "at_the_same_sites_in_the_perfect_film": 0.8}, "number_over_+0.8_eV": {"here": 0, "at_the_same_sites_in_the_perfect_film": 1}}, "rough_addition_to_the_shifts_beside_the_defect_if_it_were_alone,_with_no_background_or_free_carriers,_as_a_point_charge_in_the_film's_calculated_static_permittivity_eV": -0.25, "mean_seconds_for_one_hole_on_16_vCPUs,_with_the_last_two_starting_from_r²SCAN's_orbitals": {"the start in PBEsol": 224, "r²SCAN": 248, "LAK": 274, "HSE06": 2460}, "run_times": ["r²SCAN ground state, with core levels and field gradients, in VASP, 2 runs (156 to 157 atoms): 497 to 558 s each on 16 vCPUs (AMD EPYC).", "single points with a core hole in r²SCAN, then LAK, then HSE06, in VASP, 2 runs (157 atoms): 3,064 to 3,353 s each on 16 vCPUs (AMD EPYC, Intel Xeon).", "LAK ground state, with core levels and field gradients, in VASP (157 atoms): 784 s on 16 vCPUs (AMD EPYC).", "HSE06 ground state, with core levels and field gradients, in VASP (157 atoms): 3,868 s on 16 vCPUs (AMD EPYC)."]}